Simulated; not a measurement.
{"formula": "Cs3Sr2PaS6", "space_group": "C2/m", "property": "refractive index and optical absorption", "method": {"name": "r²SCAN+rVV10 by independent particles, moved to HSE06's gap, without excitons, local fields, phonons or spin–orbit coupling", "program": "dft", "known_error": "In our tests on 54 crystals with direct gaps over 1.2 eV, it missed the refractive index measured below the gap by 3% on average, while Abbe numbers were about a quarter too high, and absorption near the edge was often only half the measured."}, "notes": ["If p, d or f levels of Pa form a band edge, spin–orbit coupling mixes them, which can brighten a weak or forbidden transition, though not one that parity forbids, and can shrink the spread between polarisations. r²SCAN+rVV10 misplaces the f levels of Pa, so the transitions from or to them are unreliable.", "The onsets share the error of HSE06's gap. In our three tests on gaps that end in an empty f level, HSE06 without spin–orbit coupling lay 0 to 1.1 eV above the measured optical gap.", "Coordinates of k are in the reciprocal axes of the conventional cell.", "The remaining notes are on the crystal's structure and ground state.", "Few compounds of Pa have been made, so a missing competing phase is likelier than usual.", "The gap in r²SCAN+rVV10 is typically 20 to 30% too narrow, by our tests.", "With spin–orbit coupling a gap in r²SCAN+rVV10 is usually too narrow, so it needn't be nearer the real one than the gap without."], "caution": "Some of these results are doubtful; see the notes after them.", "values": {"refractive_index_at_long_wavelengths": 2.06, "electronic_permittivity": 4.24, "refractive_index_at_589_nm": 2.14, "refractive_index_at_589_nm_by_polarisation": {"perpendicular to the ab plane": 2.13, "along b": 2.15, "along a": 2.15}, "birefringence_at_long_wavelengths": 0.019, "birefringence_at_589_nm": 0.025, "abbe_number": 16, "onset_of_direct_absorption_at_1_per_μm_eV": 3.73, "onset_above_band_gap_eV": 0.28, "onset_of_direct_absorption_at_10_per_μm_eV": 3.79, "direct_absorption_at_589_nm_per_μm": 0, "efficiency_of_an_ideal_solar_cell_0.5_μm_thick_by_direct_absorption_percent": 0.8}, "structure": {"cell": {"a": 7.394, "b": 12.775, "c": 8.352, "beta": 107}, "sites": [["Cs", "2a", 0, 0, 0], ["Cs", "4g", 0, 0.3244, 0], ["Sr", "4h", 0, 0.1658, 0.5], ["Pa", "2d", 0, 0.5, 0.5], ["S", "4i", 0.2648, 0, 0.6915], ["S", "8j", 0.2124, 0.3498, 0.6869]], "relaxed_in": "r²SCAN+rVV10", "starting_structure": "a calculated one from the Alexandria database"}, "ground_state": {"method": "r²SCAN+rVV10", "program": "dft", "energy_above_hull_meV_per_atom": 0, "magnetic_order": "none"}, "notes_on_the_results": {"notes": ["Every transition is moved up by 1.07 eV, which makes the least direct gap 3.46 eV, as in HSE06. That is also its band gap, to within 0.02 eV.", "The transition across r²SCAN+rVV10's least direct gap, at a point near k = (0.09, 1, 0.35), is weak: its Kane energy 2|p|²/m is 0.03 eV, as a mean over polarisations. The first transition at that point whose mean Kane energy is 1 eV or more lies 1.94 eV higher.", "Some polarisation reaches 1 per μm at 3.49 eV, and at 3.76 eV all of them do, a spread of 0.27 eV. The first polarisation lies along b and the last at 3° from c, 90° apart. In between, the strongest absorption falls back to 0.31 per μm, at 3.66 eV.", "Up to 10 eV, the mean ε₂, smoothed by 0.1 eV, has peaks of 3.5 at 4.3 eV, 6.1 at 6.0 eV and 5.6 at 8.8 eV.", "Spin–orbit coupling, which is left out, narrows the least direct gap by 0.11 eV, and may move the onsets by as much."]}, "run_times": {"this_property": ["HSE06 single point with band energies (12 atoms, 3×3×3 k-mesh, bands at 9 k-points): 2.5 min on 16 vCPUs (Intel Xeon).", "r²SCAN+rVV10 single point with independent-particle optics (12 atoms, 48 k-points, 136 bands, k·p interpolation between the k-points): 2.2 min on 4 vCPUs (Intel Xeon).", "r²SCAN+rVV10 single point with independent-particle optics (12 atoms, 48 k-points, 1 k-point for the optics, 46 empty bands): 69 s on 4 vCPUs (Intel Xeon).", "Together these used 54 vCPU-minutes."]}}